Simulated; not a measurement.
{"formula": "LaAu2Ge2", "space_group": "I4/mmm", "property": "relaxed structure and ground state", "method": {"name": "optB86b-vdW", "program": "VASP 6.6.1", "in_general": "The crystal is relaxed with density functional theory in VASP, a plane-wave PAW code, using optB86b-vdW, a nonlocal van der Waals functional, with spin. DFT starts from a learned potential's guess (PET-MAD or PET-OMat) where that lies near the starting structure, and from the starting structure too where the guess goes far. A few collinear magnetic orders are tried wherever a moment survives, and the relaxation keeps the starting symmetry unless such an order lowers it. All this is at 0 K, for perfectly ordered crystals, without zero-point energy, spin–orbit coupling or a Hubbard U. VASP gives the energies, forces and stresses, and our own optimiser moves the atoms and the cell, with the stress corrected for the finite cutoff."}, "structure": {"cell": {"a": 4.467, "c": 10.467}, "sites": [["La", "2a", 0, 0, 0], ["Au", "4d", 0, 0.5, 0.25], ["Ge", "4e", 0, 0, 0.3821]], "relaxed_in": "optB86b-vdW", "starting_structure": "a calculated one from the Alexandria database", "before_relaxation": {"space_group": "I4/mmm", "cell": {"a": 4.516, "c": 10.514}, "sites": [["La", "2a", 0, 0, 0], ["Au", "4d", 0, 0.5, 0.25], ["Ge", "4e", 0, 0, 0.3815]]}}, "values": {"volume_Å3_per_atom": 20.89, "density_g_per_cm3": 10.78, "formation_energy_eV_per_atom": -0.626, "band_gap_eV": 0.0, "magnetic_order": "none"}, "notes_on_the_results": {"notes": ["Relaxed LaAu₂Ge₂: space group I4/mmm, 5 atoms in the primitive cell, 20.89 Å³ per atom, 10.78 g/cm³", "Neighbours: La has 8 Ge at 3.39 Å and 8 Au at 3.44 Å [2 more Ge at 4.00 Å]. Au has 4 Ge at 2.63 Å, 4 Au at 3.16 Å and 4 La at 3.44 Å. Ge has 1 Ge at 2.47 Å, 4 Au at 2.63 Å and 4 La at 3.39 Å [1 more La at 4.00 Å].", "Formation energy: −0.626 eV per atom, from double hcp La (space group P6_3/mmc), fcc Au (space group Fm-3m) and Ge (space group Fd-3m).", "Magnetism: no moments. No lower state came from starting with parallel spins.", "Band gap (optB86b-vdW): none, so it is a metal. The density of states at the Fermi level, averaged over about 0.1 eV, is 0.31 per eV per atom."]}, "run_times": {"this_calculation": ["The learned potential PET-MAD, first guess at the structure, which DFT may not use (5 atoms): 12 s on 4 vCPUs (Intel Xeon).", "VASP, optB86b-vdW single point, 4 runs (5 atoms): from 36 s (243 k-points, light settings) to 66 s (512 k-points) on 16 vCPUs, summing to 3.4 min.", "The learned potential PET-OMat, finite-difference Hessian to precondition DFT's relaxation, 2 runs (5 atoms): 12 to 18 s each on 4 vCPUs (Intel Xeon).", "VASP, optB86b-vdW relaxation, 2 runs (5 atoms): 99 s (200 k-points, 4 steps) and 3.5 min (512 k-points, 3 steps) on 16 vCPUs.", "VASP, optB86b-vdW single point with band energies (5 atoms, 512 k-points, bands at 128 k-points): 95 s on 16 vCPUs (AMD EPYC).", "Together these used 2.7 vCPU-hours."]}}